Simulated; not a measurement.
{"formula": "BaZnS2", "space_group": "Pnma", "property": "large polarons", "method": {"name": "r²SCAN+rVV10, by Fröhlich's model and Feynman's solution of it, from the band masses, the Born charges and the vibrations at Γ, with the response to a field in r²SCAN", "program": "dft", "known_error": "In our tests on six simple semiconductors and halides, the electrons' coupling lay within 20% of the value that follows from measurements in five (listed by Devreese, arXiv:cond-mat/0004497) and was half of it in CuCl (whose measured phonon we took from memory), and holes, edges of d or f bands and compounds of Pb, Bi or Po weren't tested."}, "notes": ["Masses are in electron masses, at the polar phonons' energy from each band edge, and α is the Fröhlich coupling. The model leaves out short-range forces, which can trap a carrier whatever its α.", "The remaining notes are on the crystal's structure and ground state.", "The gap in r²SCAN+rVV10 is typically 20 to 30% too narrow, by our tests."], "caution": "Some of these results are doubtful; see the notes after them.", "structure": {"cell": {"a": 7.008, "b": 4.023, "c": 13.862}, "sites": [["Ba", "4c", 0.2316, 0.25, 0.1272], ["Zn", "4c", 0.2569, 0.25, 0.8617], ["S", "4c", 0.0125, 0.25, 0.7454], ["S", "4c", 0.2553, 0.25, 0.4494]], "relaxed_in": "r²SCAN+rVV10", "starting_structure": "a calculated one from the Open Quantum Materials Database"}, "values": {"electron_frohlich_coupling": null, "electron_polaron_binding_meV": null, "electron_polaron_mass_m_e": null, "hole_frohlich_coupling": null, "hole_polaron_binding_meV": null, "hole_polaron_mass_m_e": null, "mean_longitudinal_polar_phonon_meV": null}, "ground_state": {"method": "r²SCAN+rVV10", "program": "dft", "energy_above_hull_meV_per_atom": 27, "magnetic_order": "none"}, "notes_on_the_results": {"notes": ["A polar vibration is so soft that the coupling depends on small errors in the forces. The lowest polar one lies at 29 cm⁻¹, and its kinetic energy is 60% S, 29% Ba and 11% Zn. Adding (2.5 meV)² to the square of each vibration's energy changes the coupling by more than our limit of 8%.", "ε∞ is 5.29 and ε₀ is too large to be sure of, and 1/ε∞ − 1/ε₀, as a mean over directions, is 0.138. The longitudinal polar modes that screen most lie between 5 and 42 meV. One mean stands for them only roughly. Of all this, only ε∞ counts as a value.", "Electrons, at Γ: the conductivity mass is 0.44, and α uses ⟨√m⟩² = 0.46. Summed over the polar modes, α is 2.62, and with a mean phonon of 21 meV the length √(ħ/2mω) is 19.7 Å. The polaron is bound by 57.6 meV, and its mass is 0.76. None of these numbers for the electrons counts as a value, since they rest on that soft vibration.", "Holes, at Γ: the conductivity mass is 0.61, and α uses ⟨√m⟩² = 0.93. Summed over the polar modes, α is 3.26, and with a mean phonon of 23 meV the length √(ħ/2mω) is 13.3 Å. The polaron is bound by 78.7 meV, and its mass is 3.8. With the band's anisotropy, the coupling is taken to add to the polaron's mass as α = 5.83 would in a round band. By direction and band, the masses run from about 0.23 to 3.4 or more, so one mass stands for them only roughly. The polaron's mass is unsure, since at so strong a coupling it rises steeply with any error in α, and the carrier may trap itself. None of these numbers for the holes counts as a value, since they rest on that soft vibration.", "The lowest vibration at Γ, at 17 cm⁻¹, is too near zero to tell whether the crystal would distort."]}, "run_times": {"this_property": ["r²SCAN+rVV10 finite-difference Γ-point phonons with their ground state (16 atoms, 48 k-points): 7 s on one H100 GPU.", "r²SCAN DFPT permittivity and Born charges with their ground state (16 atoms, 48 k-points, further k-points of its own for the field's response): 26 s on 16 vCPUs (AMD EPYC).", "r²SCAN+rVV10 single point with band energies (16 atoms, 24 k-points, bands at 56 k-points): 8 s on 16 vCPUs (AMD EPYC).", "r²SCAN+rVV10 single point with band energies (16 atoms, 24 k-points, bands at 8 k-points): 18 s on 4 vCPUs (Intel Xeon).", "Together these used 10 vCPU-minutes and 7 s of an H100."]}}